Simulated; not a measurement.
{"formula": "Ca2Mo3O8", "space_group": "P6_3mc", "property": "effective masses", "method": {"name": "r²SCAN+U without spin–orbit coupling or phonons, as the bare bands' conductivity masses, averaged over each edge's carriers at 300 K", "program": "The DFT code and BoltzTraP2 26.3.1"}, "notes": ["A carrier's mass is the harmonic mean over directions.", "The distance to the next band is the least at one k-point, among the states within 0.1 eV of the edge.", "The masses are averaged over magnetic domains.", "The moments are held in their order, which a real crystal may have lost at 300 K. Another order, even of nearly the same energy, can halve or double a heavy mass.", "Values are capped at 50 mₑ. A heavier mass is only rough, and the interpolation's noise can make it far too light.", "These masses can depend strongly on the U, and with the same U two codes differed by a quarter in one of our tests. Real carriers in such a crystal may hop as small polarons, which are left out.", "The remaining notes are on the crystal's structure and ground state.", "The gap in r²SCAN+U may be too narrow, but a U on Mo or W can also open a gap in a crystal that is really a metal.", "r²SCAN+U can choose the wrong magnetic order, or give one to a crystal that really has none."], "caution": "Some of these results are doubtful; see the notes after them.", "values": {"electron_mass_mₑ": "over 50", "electron_masses_by_direction_mₑ": {"in the ab plane": "over 50", "along c": "over 50"}, "electron_density_of_states_mass_mₑ": 26, "effective_density_of_conduction_states_at_300_K_per_cm3": 3.3e+21, "distance_to_the_next_conduction_band_of_its_spin_eV": 0.0, "hole_mass_mₑ": 14, "hole_masses_by_direction_mₑ": {"in the ab plane": 9.6, "along c": "over 50"}, "hole_density_of_states_mass_mₑ": 14, "effective_density_of_valence_states_at_300_K_per_cm3": 1.3e+21, "distance_to_the_next_valence_band_of_its_spin_eV": 0.0}, "structure": {"cell": {"a": 6.361, "c": 10.209}, "sites": [["Ca", "2b", "1/3", "2/3", 0], ["Ca", "2b", "1/3", "2/3", 0.3851], ["Mo", "6c", 0.1645, 0.8355, 0.6684], ["O", "2a", 0, 0, 0.0657], ["O", "2b", "1/3", "2/3", 0.7774], ["O", "6c", 0.1623, 0.8377, 0.2522], ["O", "6c", 0.4732, 0.5268, 0.5577]], "relaxed_in": "r²SCAN+U (U = 2.7 eV on Mo)", "starting_structure": "a calculated one from the Alexandria database"}, "ground_state": {"method": "r²SCAN+U", "program": "dft", "energy_above_hull_meV_per_atom": 84, "magnetic_order": "antiferromagnetic"}, "notes_on_the_results": {"notes": ["Electrons: 60 mₑ in the ab plane and 350 along c, with a harmonic mean of 83. Their density-of-states mass, with all bands and valleys, is 26.0 mₑ. At the edge's own wavevector, the next band of its spin lies 0.04 eV higher. Among the states within 0.1 eV of the edge, that vertical distance falls to zero.", "Holes: 9.60 mₑ in the ab plane and 87 along c, with a harmonic mean of 13.7. Their density-of-states mass, with all bands and valleys, is 13.6 mₑ. At the edge's own wavevector, the next band of its spin lies 0.02 eV lower. Among the states within 0.1 eV of the edge, that vertical distance falls to zero.", "The magnetic cell is twice as large as the crystal's primitive cell. That folds the bands, so the next band can be the same one, brought from another wavevector.", "The remaining notes are on the crystal's structure and ground state.", "Another structure of this formula, one from the Materials Project in space group P-1, lies 36 meV per atom below the crystal.", "In its magnetic order, a distortion strains the crystal by up to 0.5% and shifts atoms by up to 0.03 Å, which is averaged out in the structure that is given.", "A U works against bonds between atoms of Mo or W, and favours moments in their place: in our tests with r²SCAN, it removed the pairs of MoO₂'s measured structure, and took the real La₂Mo₂O₇ from 9 to 67 meV per atom above the hull. Here such atoms have moments and lie near enough to bond, so those moments, the structure and any gap may be false, and the crystal may seem more stable than it is."], "on_the_method": {"known_error": "We have no test on magnets or on bands as narrow as its electrons' and holes', whose masses depend strongly on the functional and the U, and whose real carriers often hop as small polarons."}}, "run_times": {"this_property": ["r²SCAN+U single point with band energies, 7 runs (52 atoms, 72 k-points, spin-polarised): from 99 s (bands at 2 k-points) to 7.7 min (bands at 160 k-points) on 16 vCPUs (AMD EPYC), summing to 39 min.", "BoltzTraP2, band interpolation and Boltzmann transport (52 atoms, 20 bands, 105 irreducible k-points): 5 s on 4 vCPUs (AMD EPYC).", "Together these used 10 vCPU-hours."]}}